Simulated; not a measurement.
{"formula": "RuGa", "space_group": "Pm-3m", "property": "orbital make-up of the electronic states", "method": {"name": "r²SCAN, with Löwdin's projections of the states", "program": "our DFT code", "known_error": "In our tests on 61 crystals, our DFT code and VASP agreed within 0.05 eV on a centre and 1 point on a share nine times in ten, but another choice of orbitals often changes a share by 10 to 60% of itself, and typically moves a centre by 0.1 eV, or by 0.3 for an early metal's d and 0.7 for a metal's p."}, "notes": ["Our DFT code projects the states on free atoms' orbitals, made orthogonal by Löwdin's method, and our own script averages over energy, so counts and shares are approximate.", "A shell's centre is the mean energy of the middle 80% of its filled states, over all its element's atoms, and its marks are the means around their 10% and 90% points. Its count includes its share of the bonds, so a formally empty shell has one too.", "Energies are from the Fermi level, and states are counted down to −12 eV, or −17 for Ga 4s and Ga 4p. A shell may have gaps between its marks, so its centre is a mean and needn't be a level. Weight in a distant band can pull a mark far out, and the centre too.", "Densities of states are of both spins, and are converged to about 5%, except beside narrow peaks and in dips. Those at the Fermi level are averaged over about 0.1 eV, so beside a steep edge they take in its tail.", "The rest of the states lies in shells that aren't named, such as most elements' outer s, or in no orbital, as between the atoms. Most metals' empty p shells aren't projected on, so their neighbours' counts and shares take in part of that weight."], "caution": "The crystal's structure or ground state is in some doubt; see the notes after the results.", "structure": {"cell": {"a": 2.998}, "sites": [["Ru", "1a", 0, 0, 0], ["Ga", "1b", 0.5, 0.5, 0.5]], "relaxed_in": "r²SCAN", "starting_structure": "a measured one from the Crystallography Open Database"}, "values": {"filled_shells": {"Ru 4d": {"electrons_per_atom": 7.5, "centre_eV": -2.07, "lower_mark_eV": -5.0, "upper_mark_eV": -0.4}, "Ga 4s": {"electrons_per_atom": 0.9, "centre_eV": -7.51, "lower_mark_eV": -9.6, "upper_mark_eV": -4.9}, "Ga 4p": {"electrons_per_atom": 2.0, "centre_eV": -4.0, "lower_mark_eV": -8.0, "upper_mark_eV": -1.2}}, "states_at_the_fermi_level_per_eV_per_atom": 0.88, "mean_states_per_eV_per_atom_in_ranges_from_the_fermi_level": {"−1.5 to 0 eV": 1.15, "−0.3 to 0 eV": 0.97, "0 to 0.3 eV": 0.67, "0 to 1.5 eV": 0.29}, "shares_at_the_fermi_level_percent": {"Ru 4d": 90, "Ga 4p": 7, "Ga 4s": 1, "the rest": 3}, "states_at_the_fermi_level_per_eV_per_atom_of_its_element": {"Ru 4d": 1.57, "Ga 4s": 0.011, "Ga 4p": 0.13}}, "ground_state": {"method": "r²SCAN", "program": "our DFT code", "energy_above_hull_meV_per_atom": 5, "magnetic_order": "none"}, "notes_on_the_results": {"notes": ["Within 1.5 eV of the Fermi level the density of states, per eV and atom and averaged over about 0.1 eV, is highest (1.48) at −0.60 eV. It stays above half of that from −2.12 to +0.13 eV. Within 1.5 eV of the Fermi level it is lowest (0.15) at +1.20 eV.", "The remaining notes are on the crystal's structure and ground state.", "Learned potentials relaxed some other structures of this formula and put them higher, and DFT didn't calculate them, so one may still be lower."]}, "run_times": {"this_property": ["Our DFT code, r²SCAN single point with density of states (2 atoms, 12×12×12 k-mesh, 22×22×22 k-mesh for the density of states): 3 s on 4 vCPUs (AMD EPYC)."]}}